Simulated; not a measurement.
{"formula": "Na5Al3F14", "space_group": "P4/mnc", "property": "relaxed structure and ground state", "method": {"name": "revPBE+D3", "program": "dft", "in_general": "The crystal is relaxed with density functional theory in a plane-wave PAW code, using revPBE+D3, with spin. That is revPBE, a GGA functional, with the D3(BJ) correction for dispersion forces. DFT starts from a learned potential's guess (PET-MAD or PET-OMat) where that lies near the starting structure, and from the starting structure too where the guess goes far. A few collinear magnetic orders are tried wherever a moment survives, and the relaxation keeps the starting symmetry unless such an order lowers it. All this is at 0 K, for perfectly ordered crystals, without zero-point energy, spin–orbit coupling or a Hubbard U."}, "structure": {"cell": {"a": 7.084, "c": 10.54}, "sites": [["Na", "2a", 0, 0, 0], ["Na", "8g", 0.2215, 0.7215, 0.25], ["Al", "2b", 0, 0, 0.5], ["Al", "4c", 0, 0.5, 0], ["F", "4e", 0, 0, 0.3278], ["F", "8h", 0.2523, 0.5702, 0], ["F", "16i", 0.0388, 0.3201, 0.1204]], "relaxed_in": "revPBE+D3", "starting_structure": "a measured one from the Crystallography Open Database", "before_relaxation": {"space_group": "P4/mnc", "cell": {"a": 7.014, "c": 10.402}, "sites": [["Na", "2a", 0, 0, 0], ["Na", "8g", 0.2232, 0.7232, 0.25], ["Al", "2b", 0, 0, 0.5], ["Al", "4c", 0, 0.5, 0], ["F", "4e", 0, 0, 0.3289], ["F", "8h", 0.2523, 0.5642, 0], ["F", "16i", 0.0364, 0.3206, 0.1198]]}}, "values": {"volume_Å3_per_atom": 12.02, "density_g_per_cm3": 2.9, "formation_energy_eV_per_atom": -3.199, "band_gap_eV": 6.89, "least_direct_gap_eV": 6.91, "magnetic_order": "none"}, "measured": ["Measured at an unlisted temperature: a = 7.014 Å and c = 10.402 Å (Jacoboni et al., Journal of Solid State Chemistry, 1981; COD 9012139). The relaxed volume is 3.4% larger. In the measured cell, the relaxed fractional coordinates put every atom within 0.05 Å of its measured place."], "notes_on_the_results": {"notes": ["Relaxed Na₅Al₃F₁₄: space group P4/mnc, 44 atoms in the primitive cell, 12.02 Å³ per atom, 2.90 g/cm³", "Neighbours: Na1 has 8 F at 2.61 Å [distorted NaF₈ cube]. Na2 has 8 F (4 at 2.29 to 2.31 and 4 at 2.65 to 2.85 Å) [2 more F at 3.41 Å]. Al1 and Al2 have 6 F at 1.82 to 1.86 Å [AlF₆ octahedron]. F1 has 1 Al at 1.82 Å and 4 Na at 2.65 Å. F2 has 2 Al at 1.82 and 1.86 Å (149° apart) and 2 Na at 2.85 Å. F3 has 1 Al at 1.82 Å and 3 Na (1 at 2.29, 1 at 2.31 and 1 at 2.61 Å). The shortest Na–Al distance is 3.44 Å, Al–Al 3.54 Å and Na–Na 3.57 Å.", "Formation energy: −3.199 eV per atom, from bcc Na (space group Im-3m), fcc Al (space group Fm-3m) and F₂ molecules.", "Magnetism: no moments survive from a start with parallel spins.", "Band gap (revPBE+D3): 6.89 eV, indirect, from M to Γ. The least direct gap is 6.91 eV, at Γ."]}, "run_times": {"this_calculation": ["The learned potential PET-MAD, first guess at the structure, which DFT may not use (44 atoms): 10 s on 4 vCPUs (Intel Xeon).", "revPBE+D3 single point, 2 runs (44 atoms): 17 s (72 k-points) and 28 s (36 k-points, spin-polarised) on 4 vCPUs (AMD EPYC).", "revPBE+D3 relaxation (44 atoms, 36 k-points, 6 steps): 29 s on 16 vCPUs (AMD EPYC).", "revPBE+D3 single point with band energies (44 atoms, 36 k-points, bands at 29 k-points): 22 s on 16 vCPUs (Intel Xeon).", "revPBE+D3 single point with band energies (44 atoms, 36 k-points, bands at 6 k-points): 11 s on 4 vCPUs (AMD EPYC).", "s-dftd3, D3 dispersion energies at several volumes (44 atoms): 2 s on 4 vCPUs (AMD EPYC).", "Together these used 18 vCPU-minutes."]}}